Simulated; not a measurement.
{"formula": "K2MgPu2Se6", "space_group": "C2/m", "property": "band gap", "method": {"name": "HSE06, without phonons or spin–orbit coupling", "program": "dft", "known_error": "We have no test on such magnets, and in our tests on four magnetic dioxides of actinides HSE06 missed the measured gap by 0.3 eV on average."}, "notes": ["The least direct gap is taken within one spin.", "Spin–orbit coupling, which is left out, splits a partly filled f shell, and may change this gap markedly.", "Coordinates of k are in the reciprocal axes of the conventional cell.", "The remaining notes are on the crystal's structure and ground state.", "A partly filled 5f shell has several states in r²SCAN, and a calculation can end in one that is up to 0.1 eV per atom above the lowest, with another gap and another ranking of the magnetic orders.", "r²SCAN puts the filled 5f levels of plutonium too high and the empty ones too low, so the real gap may be much wider than r²SCAN's.", "r²SCAN+rVV10 can choose the wrong magnetic order, or give one to a crystal that really has none."], "caution": "The crystal's structure or ground state is in some doubt; see the notes after the results.", "values": {"band_gap_eV": 1.32, "gap_type": "indirect, but nearly direct", "valence_top_at": "Γ", "conduction_bottom_at": "zone-boundary point k = (0, 0, 0.5)", "least_direct_gap_eV": 1.33, "least_direct_gap_at": "Γ", "band_gap_with_spin_orbit_eV": null}, "structure": {"cell": {"a": 7.158, "b": 12.136, "c": 7.988, "beta": 106.51}, "sites": [["K", "4g", 0, 0.1668, 0], ["Mg", "2c", 0, 0, 0.5], ["Pu", "4h", 0, 0.3339, 0.5], ["Se", "4i", 0.2606, 0, 0.2999], ["Se", "8j", 0.2326, 0.1663, 0.6997]], "relaxed_in": "r²SCAN+rVV10", "starting_structure": "a calculated one from the Alexandria database"}, "ground_state": {"method": "r²SCAN+rVV10", "program": "dft", "energy_above_hull_meV_per_atom": 60, "band_gap_eV": 0.48, "band_gap_with_spin_orbit_eV": 0.35, "magnetic_order": "ferromagnetic", "kind_of_order_is_decided_in_this_method": false}, "notes_on_the_results": {"notes": ["Both edges belong to the majority spin.", "HSE06 with spin–orbit coupling isn't set up here for magnets. The change that the coupling makes in r²SCAN+rVV10 would leave a gap of 1.18 eV, but what it does to this partly filled shell there needn't hold in HSE06.", "The remaining notes are on the crystal's structure and ground state.", "The ground state's moments on plutonium are the spins alone, without the orbital moments that spin–orbit coupling brings. The real moments on plutonium, and their order, may be quite different, or they may vanish.", "The magnetic order is undecided, since the lowest states are too close to rank with confidence."]}, "run_times": {"this_property": ["HSE06 single point with band energies, 2 runs (11 atoms, 3×3×3 k-mesh, bands at 8 k-points, spin-polarised): 13 to 16 min each on 16 vCPUs (Intel Xeon).", "PBEsol+U single point, 2 runs (11 atoms, 8 k-points, spin-polarised): 15 s to 2.1 min each on 4 vCPUs (Intel Xeon).", "PBEsol+U search for the lowest filling of the orbitals (11 atoms, 8 k-points, spin-polarised, light settings): 8.7 min on 4 vCPUs (Intel Xeon).", "Together these used 8.5 vCPU-hours."]}}